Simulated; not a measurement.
{"formula": "Eu3SbBr3", "space_group": "Pm-3m", "property": "magnetic ground state among collinear orders", "method": {"name": "r²SCAN+rVV10", "program": "dft", "known_error": "On compounds whose moments are Eu's in our tests, it told rightly whether a magnet has a net moment or is an antiferromagnet in 40 of 65, gave a net moment to 25 of the 51 antiferromagnets, and gave moments to all 6 that have no magnetic order. Its competing phases and elements may have used any of our builds. Put on one zero, their energies agreed within 0.13 meV per atom in nine of ten, but about one magnetic run in fifty ended in another state."}, "notes": ["The moments are spins alone, and a site's is that within a sphere whose radius is about 0.4 of its atom's shortest bond.", "The values with spin–orbit coupling rest on a further run, with no atom moved and the spins started along c. All the others leave it out.", "The polarisation is averaged over about 0.1 eV.", "r²SCAN can make the volume of a compound of divalent Eu 5% too small."], "caution": "Some of these results are doubtful; see the notes after them.", "structure": {"cell": {"a": 6.258}, "sites": [["Eu", "3c", 0, 0.5, 0.5], ["Sb", "1b", 0.5, 0.5, 0.5], ["Br", "3d", 0.5, 0, 0]], "relaxed_in": "r²SCAN+rVV10", "starting_structure": "a calculated one, made by putting other elements into a structure from the Materials Project or the Crystallography Open Database and relaxing it with the learned potential PET-OMat"}, "values": {"magnetic_order": "ferromagnetic", "kind_of_order_is_decided_in_this_method": true, "net_moment_μB_per_formula_unit": 21.0, "magnetisation_T": 1.0, "site_moments_μB": {"Eu": 6.89, "Sb": -0.1}, "spin_polarisation_at_fermi_level_percent": 100, "whole_band_gap_of_the_insulating_spin_eV": 1.58, "with_spin_orbit": {"sizes_of_spin_moments_μB": {"Eu": 6.86}, "net_spin_moment_μB_per_formula_unit": 20.94}, "without_it_on_the_same_k_points": {"sizes_of_spin_moments_μB": {"Eu": 6.89}, "net_spin_moment_μB_per_formula_unit": 21.0}, "list_of_orders": [{"order": "parallel spins", "energy_meV_per_magnetic_atom": 0}, {"order": "spins opposed in half of the Eu–Eu pairs at 4.43 Å and all at 6.26 Å", "energy_meV_per_magnetic_atom": 8.8}, {"order": "spins opposed in half of the Eu–Eu pairs at 4.43 Å and 2/3 at 6.26 Å", "energy_meV_per_magnetic_atom": 9.6}, {"order": "spins opposed in 2/3 of the Eu–Eu pairs at 4.43 Å and none at 6.26 Å", "energy_meV_per_magnetic_atom": 11.8}]}, "ground_state": {"method": "r²SCAN+rVV10", "program": "dft", "energy_above_hull_meV_per_atom": 34}, "notes_on_the_results": {"notes": ["By their coarse meshes of k-points, the list's energies can be several meV off.", "The pairs that Br bridges at over 140° are Eu–Br–Eu at 6.26 Å (180°).", "This is the lowest state found from five collinear starts. The list's distances and energies, per Eu, are from rougher runs with fewer k-points, on the structure relaxed from parallel spins. With the two compared states relaxed and with the full k-points, the best other state lies 8.5 meV per Eu higher. The list leaves out further states, from +12.5 up.", "It is a half-metal, with its gap in the minority spin. r²SCAN puts europium's filled 4f states too high, which often closes a gap, and then makes its magnetic order and spin polarisation unreliable. In that functional the crystal's electrons nearly fill whole bands, so the real one may well be a semiconductor.", "Spin–orbit coupling takes the ground state's density of states at the Fermi level from 0.06 to 0.42 per eV per atom.", "r²SCAN+rVV10 can choose the wrong magnetic order in a metal."]}}